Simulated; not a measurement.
{"film": "amorphous InGaZnO₄", "defect": "one added H", "method": "Plane-wave PAW DFT in VASP 6.6.1, with the potentials In_d, Ga_d_GW, Zn, O and H, at 450 eV, in a periodic amorphous cell of about 72 metal atoms, made self-consistent at the one k-point (¼, ¼, ¼). Each run begins with a rough one in PBEsol, which in a charged cell gives a BRMIX warning, as it starts from neutral atoms. Every run is a single point at a structure that r²SCAN relaxed in our DFT code, in a cell that a learned potential had quenched. A defect's structure is a minimum from a search about one site. It needn't be the lowest there, nor its charge the stable one. The cell has one defect for about 100 O, and a uniform background cancels any charge. Its O are matched to the perfect film's by the least movement, which also names any vacant site, and a distance from the defect is from the nearest of that site and its H. r²SCAN and LAK are meta-GGAs, and HSE06 is a screened hybrid. A shift is a core electron's binding energy, as XPS sees it, less its element's mean in the perfect cell. An initial-state shift has no hole, and is that of the depth of r²SCAN's 1s level, for the metals too. A shift with the hole comes from the cost in total energy of taking an electron from one atom's O 1s, In 3d, Ga 2p or Zn 2p shell and out of the cell, while the valence electrons relax, without spin, and the atoms and the other core electrons are held. That cost less the 1s level's depth is set against its mean over eight O, or two atoms of that metal, drawn at random from the perfect cell, and the difference is added to the initial-state shift. A defect's cell is aligned with the perfect one on the levels of the half of the atoms that lie furthest from the defect. The atoms described are any hydroxyl's O, the nearest metal to any H on metal and, where electrons are trapped, the nearby metal or pair of metals whose spheres gain most s electrons in r²SCAN. Beside an H, those must also match the metals that hold the electrons in our DFT code. If that leaves no O or no metal, the most changed one is added, which is that within 4 Å whose 1s level the defect moves most, up or down. In, Ga and Zn count as bonded to O within 2.65, 2.35 and 2.5 Å, and to H within 2.45, 2.2 and 2.25, and H to O within 1.3.", "film's_making": "The film is modelled by 8 cubic, periodic and stoichiometric cells of 168 atoms, with no surface and no hydrogen of their own. A learned potential cooled each from a melt, at 10 K/ps from 1,900 to 700 K, at no pressure. r²SCAN relaxed the cells to zero pressure, though a cube keeps a shear stress of about 1 GPa, and aged them: it put a vacancy (neutral, and +2) or a proton at each O, or a hydride beside each metal atom, relaxed, undid that and relaxed again, and kept any form that was over 0.04 eV lower with no O–O or metal–metal bond. A wider search can still find lower ones. A sputtered or ALD film isn't made so, and its structure may differ.", "known_errors": "An initial-state shift can have the wrong sign beside a defect: in our first 450 or so defects, r²SCAN's hole added 0.4 to 1.0 eV at a hydroxyl, and took 0.3 to 1.0 eV from a metal with trapped electrons, 0.2 ± 0.1 from a hydride's metal and 0.1 ± 0.2 from an O beside a vacancy. Beside a charged defect that was alone, with no free carriers, the shifts would be roughly 0.2 eV higher for each positive charge and lower for each negative one, which can be 100% of them, and that isn't added. The few drawn atoms leave the zero of the shifts with a hole unsure by about 0.04 eV, or 8% of a shift of 0.5 eV. In five defects' cells, a cutoff of 600 eV or four k-points moved r²SCAN's shifts by at most 0.01 eV, or 2% of their mean size. Between gases, such shifts were within about 5% of those of PySCF with all electrons, though each metal had only two or three gases. No larger cell was tried, and no second code has repeated a film.", "lab_check": "Against hydroxyls' measured O 1s shifts in eight crystalline hydroxides and oxyhydroxides, r²SCAN's were 14% (0.16 eV) off on average, mostly too small, which passes our bar of 25%. LAK's and HSE06's were 12% off. In amorphous InGaZnO₄, ZnGa₂O₄ and ZnAl₂O₄, seven separations of O 1s from a metal's line, less the same in that metal's own oxide, were 92% (0.23 eV) off in r²SCAN, which misses that bar, though the sources themselves scatter by 0.1 to 0.3 eV. The shifts of metal–metal bonds in GaSe and InSe had the right sign and were 33% too small, but are too few for a test. No shift at a vacancy or a hydride was checked.", "series": "XPS shifts: added H atoms in amorphous InGaZnO₄", "cell": {"name": "cell 4, site 106", "atoms_with_no_defect": "In24 Ga24 Zn24 O96", "side_Å": 12.96, "film's_density_g/cm³": 5.84}, "charge": "+1", "hydrogen_is": "a hydroxyl", "atoms_within_4_Å_of_the_defect_or_described_below,_by_their_numbers_in_this_cell,_xyz_in_Å": "H 168: 0.00 0.00 0.00; O 129: 0.44 -0.78 -0.40; O 90: -0.84 1.06 1.61; Zn 63: 2.21 -0.14 -1.05; Zn 60: 1.52 -1.56 1.28; O 74: -2.41 -0.08 -0.81; In 12: -1.24 -1.84 -1.31; Zn 71: -2.37 -0.06 1.22; O 94: 1.51 1.55 -1.74; O 72: -1.80 -1.99 1.02; O 106: 2.93 -0.18 1.00; O 81: 0.45 -1.35 2.80; Ga 36: 0.01 0.41 3.12; Zn 57: -2.19 1.70 -1.65; Zn 61: -1.23 2.95 1.39; Ga 34: 2.73 1.41 1.85; O 103: 2.05 -3.03 0.19; O 113: 1.40 1.70 3.10; Zn 52: -0.78 -2.83 2.48; O 165: 2.75 2.81 0.70", "about_this_form": ["The film doesn't go back once this defect is undone, so its changes include a lasting rearrangement."], "atoms": [{"line": "O 1s of atom 129", "is": "a hydroxyl's O", "neighbours_(and_how_many_O_each_metal_has)": "Zn at 2.00 Å (4 O), Zn at 2.15 Å (4 O), In at 2.18 Å (6 O); H at 0.979 Å", "from_the_defect_Å": 0.98, "in_the_perfect_film": "Ga at 1.92 Å (4 O), Zn at 2.08 Å (4 O), Zn at 2.08 Å (4 O), In at 2.18 Å (5 O)", "moved_from_there_Å": 0.54, "initial-state_shift_in_r²SCAN_eV": 1.0, "of_which_the_change_from_the_perfect_film_eV": 0.46, "shift_with_the_hole_eV": {"r²SCAN": 1.68, "LAK": 1.79, "HSE06": 1.69}}, {"line": "Zn 2p of atom 71", "is": "the most changed metal within 4 Å", "neighbours": "O at 1.92, 1.94, 2.02 and 2.03 Å; nearest metal Ga at 3.06 Å", "from_the_defect_Å": 2.67, "in_the_perfect_film": "O at 1.86, 1.98, 1.98 and 2.08 Å; nearest metal Ga at 2.94 Å", "moved_from_there_Å": 1.21, "initial-state_shift_in_r²SCAN_eV": -0.42, "of_which_the_change_from_the_perfect_film_eV": -0.27, "shift_with_the_hole_eV": {"r²SCAN": -0.43, "LAK": -0.45, "HSE06": -0.46}}], "other_atoms_within_4_Å": {"columns": "the atom (and its neighbours), its distance from the defect in Å, its initial-state shift in r²SCAN, and the change in that from the perfect film, in eV", "rows": ["O 90 (GaZn2) 2.11 -0.16 0.02", "Zn 63 (4 O) 2.45 0.06 -0.07", "Zn 60 (4 O) 2.53 0.25 -0.12", "O 74 (In2Zn2) 2.54 0.21 -0.28", "In 12 (6 O, was 5 O) 2.58 0.53 -0.20", "O 94 (InGaZn) 2.78 -0.02 -0.01", "O 72 (InGaZn2) 2.87 0.13 0.00", "O 106 (GaZn3) 3.10 0.78 0.07", "O 81 (GaZn2) 3.14 -0.06 -0.20", "Ga 36 (4 O) 3.15 -0.05 0.00", "Zn 57 (4 O) 3.23 -0.08 -0.09", "Zn 61 (5 O, was 4 O) 3.49 -0.27 0.11", "Ga 34 (4 O) 3.58 0.20 0.04", "O 103 (Ga2Zn) 3.66 0.34 -0.07", "O 113 (Ga3) 3.80 0.39 -0.06", "Zn 52 (4 O) 3.84 -0.10 -0.13", "O 165 (InGa2) 4.00 0.15 0.05"]}, "initial-state_shifts_in_r²SCAN_of_the_cell's_95_O_other_than_a_hydroxyl's": {"mean_change_from_the_perfect_film_of_the_9_within_4_Å_eV": -0.05, "greatest_eV": {"here": 0.88, "at_the_same_sites_in_the_perfect_film": 1.13}, "number_over_+0.8_eV": {"here": 1, "at_the_same_sites_in_the_perfect_film": 1}}, "rough_addition_to_the_shifts_beside_the_defect_if_it_were_alone,_with_no_background_or_free_carriers,_as_a_point_charge_in_the_film's_calculated_static_permittivity_eV": 0.2, "mean_seconds_for_one_hole_on_16_vCPUs,_with_the_last_two_starting_from_r²SCAN's_orbitals": {"the start in PBEsol": 366, "r²SCAN": 622, "LAK": 790, "HSE06": 3451}, "run_times": ["r²SCAN ground state, with core levels and field gradients, in VASP, 2 runs (168 to 169 atoms): 973 to 1,881 s each on 16 vCPUs (AMD EPYC, Intel Xeon).", "single points with a core hole in r²SCAN, then LAK, then HSE06, in VASP, 2 runs (169 atoms): 5,177 to 5,284 s each on 16 vCPUs (AMD EPYC, Intel Xeon).", "LAK ground state, with core levels and field gradients, in VASP (169 atoms): 985 s on 16 vCPUs (Intel Xeon).", "HSE06 ground state, with core levels and field gradients, in VASP (169 atoms): 4,050 s on 16 vCPUs (AMD EPYC)."]}